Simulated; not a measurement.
{"material": "amorphous Hf₈₂Si₁₃Zr₅ oxynitride with 44% N", "family": "amorphous high-κ oxides", "design": {"base": "Hf", "second": "Zr", "second_percent": 5, "third": "Si", "third_percent": 13, "fourth": null, "fourth_percent": 0, "nitrogen": 44}, "nominal_atomic_percent": {"Hf": 31.07, "N": 27.33, "O": 34.78, "Si": 4.93, "Zr": 1.89}, "method": "One cell of this glass, which learned potentials quenched from the melt and DFT then relaxed. One cell's values scatter about the glass's. Springs kept the hot anions from pairing. So fast a quench leaves more disorder than a real glass has, and the composition may really crystallise or unmix. VASP then calculated the cells in r²SCAN+rVV10 at one k-point, without spin. A cell counts as relaxed if no force is over 0.15 eV/Å. A learned potential proposes how the ions follow a strain or a field, and directions in which it slides are pinned. That can leave one cell's modulus a fifth too high. The moduli are Voigt's averages, an upper bound. Neighbours are counted within 1.32 times the cation's usual distance to its three nearest anions, and their means are over the cations. The mean bond length averages each kind of bond's median. The formation energy is from the elements' crystals and molecules, whose runs had their own cutoff and k-meshes, with no correction. The electrons' responses are plain r²SCAN's. The spectrum is of independent electrons on a finer mesh, with the empty bands raised by HSE06's shift. Tauc's line is fitted where α is 30,000 to 200,000 per cm, and no gap is given where it ends well below the cells' lowest transitions. The index is at 633 nm, from ε∞ in a finite field, with that spectrum's dispersion.", "check_against_measurements": {"summary": "Against measurements on dense films and bulk glasses of oxides and oxynitrides, this method's mean error, and its root-mean-square error in a change, were: density 1% low and 5% (45 cases); Young's modulus 18% low and 21% (29 cases); index 1% high and 3% (34 cases); dielectric constant κ 3% low and 37% (76 cases); Tauc gap 13% low and 23% (31 cases, and 1 with no value). Over amorphous materials of all sorts, they were 1% high and 2% for 50 bond lengths, and 1% high and 13% for 53 coordination numbers. No formation energy or thermal conductivity was compared.", "properties": {"density": {"bar": "met", "least_change_taken_as_resolved": "12%"}, "Young's modulus": {"bar": "missed, with an error in a change of 21% (23% among films), against a bar of 11% and 64% for predicting no change", "least_change_taken_as_resolved": "26%"}, "refractive index": {"bar": "missed, with an error in a change of 4.1% among films, against a bar of 3.5% and 19% for predicting no change", "least_change_taken_as_resolved": "7%"}, "dielectric constant κ": {"bar": "missed, with an error in a change of 37% (45% among films), against a bar of 15% and 90% for predicting no change", "least_change_taken_as_resolved": "57%"}, "Tauc gap": {"bar": "missed, with an error in a change of 23%, against a bar of 9% and 39% for predicting no change", "least_change_taken_as_resolved": "26%"}, "mean bond length": {"bar": "missed, with an error in a change of 2.7% among films, against a bar of 2% and 22% for predicting no change", "least_change_taken_as_resolved": "4%"}, "mean coordination number": {"bar": "missed, with an error in a change of 13% (15% among films), against a bar of 10% and 69% for predicting no change", "least_change_taken_as_resolved": "17%"}}}, "atoms_in_the_cell": {"Hf": 31, "N": 28, "O": 34, "Si": 5, "Zr": 2}, "density_g_per_cm3": 8.87, "youngs_modulus_gpa": 163.357, "mean_coordination": 5.632, "mean_bond_length_angstrom": 2.104, "formation_energy_ev_per_atom": -2.68, "static_dielectric_constant": 21.038, "refractive_index": 2.367, "tauc_gap_ev": 3.278, "bulk_modulus_gpa": 143.011, "shear_modulus_gpa": 62.368, "electronic_dielectric_constant": 5.287, "hse06_gap_between_levels_at_gamma_ev": 3.305, "failures": [], "structure_from_the_learned_potential": {"cubic_cell_side_angstrom": 10.831, "positions_angstrom": {"Hf": [[2.059, 3.284, 1.473], [3.445, 2.58, 9.275], [7.291, 9.295, 8.202], [4.143, 7.507, 8.961], [1.925, 10.33, 10.492], [1.532, 1.223, 6.889], [9.624, 3.801, 3.435], [0.165, 9.23, 8.039], [3.678, 6.187, 6.031], [9.289, 3.152, 7.609], [3.794, 5.89, 1.014], [5.74, 1.208, 7.32], [6.355, 5.177, 3.488], [7.556, 9.774, 2.332], [5.122, 2.532, 1.084], [8.65, 4.373, 0.397], [9.947, 8.998, 0.182], [8.922, 0.857, 5.67], [9.073, 7.175, 2.784], [2.694, 0.269, 3.472], [0.361, 6.193, 5.737], [1.552, 7.212, 2.94], [10.661, 9.607, 4.158], [4.271, 2.847, 4.356], [6.079, 9.375, 5.049], [9.189, 6.416, 8.578], [6.215, 4.686, 9.016], [6.581, 7.3, 0.346], [7.358, 1.757, 2.959], [7.857, 1.472, 10.528], [0.977, 6.527, 10.751]], "N": [[5.266, 5.845, 7.453], [0.881, 8.586, 9.849], [10.076, 5.576, 10.223], [5.081, 9.967, 6.877], [6.85, 3.36, 10.64], [10.502, 7.5, 4.272], [0.687, 0.352, 8.862], [3.569, 1.117, 7.805], [8.233, 8.211, 1.11], [9.588, 2.484, 9.548], [8.853, 2.548, 1.635], [10.461, 1.953, 6.435], [3.434, 2.077, 2.55], [5.985, 8.46, 9.589], [3.739, 3.794, 0.253], [1.834, 5.398, 1.587], [3.53, 7.42, 2.433], [6.467, 0.808, 1.22], [6.708, 0.316, 9.17], [7.525, 8.347, 3.763], [1.23, 1.859, 0.205], [10.808, 7.546, 1.536], [1.452, 2.866, 8.442], [9.119, 8.784, 8.985], [8.43, 5.225, 2.424], [5.934, 3.241, 2.942], [9.14, 0.012, 3.316], [3.571, 9.607, 9.284]], "O": [[5.176, 3.061, 8.364], [6.591, 0.137, 3.886], [3.024, 7.247, 10.61], [4.119, 1.201, 10.558], [2.083, 6.379, 4.714], [5.594, 8.968, 1.448], [7.521, 7.406, 7.185], [1.933, 5.404, 9.238], [0.536, 10.208, 1.136], [5.751, 6.081, 1.815], [10.146, 4.745, 5.032], [5.522, 2.006, 5.533], [0.439, 3.012, 2.702], [0.765, 0.618, 3.553], [3.043, 7.527, 7.302], [5.399, 7.373, 5.387], [7.165, 5.486, 5.29], [4.479, 4.83, 4.527], [2.128, 4.869, 6.678], [2.769, 1.486, 5.122], [9.026, 10.83, 0.549], [10.592, 4.88, 7.622], [2.075, 10.011, 6.91], [7.78, 1.95, 7.064], [3.298, 10.078, 1.447], [8.485, 2.529, 4.47], [1.752, 9.185, 3.644], [10.331, 10.104, 6.035], [8.001, 4.765, 7.96], [7.558, 10.243, 6.343], [5.092, 5.992, 10.146], [4.361, 9.701, 3.76], [10.626, 7.338, 7.307], [7.617, 5.97, 10.104]], "Si": [[0.391, 1.908, 9.546], [4.146, 8.922, 2.307], [1.329, 4.53, 8.063], [6.455, 6.466, 6.374], [3.573, 10.217, 7.662]], "Zr": [[10.445, 1.09, 1.876], [5.296, 10.31, 10.529]]}}, "structure_relaxed_by_dft": {"cubic_cell_side_angstrom": 10.834, "positions_angstrom": {"Hf": [[2.054, 3.293, 1.475], [3.416, 2.588, 9.25], [7.304, 9.293, 8.227], [4.125, 7.503, 8.957], [1.935, 10.356, 10.501], [1.469, 1.19, 6.873], [9.609, 3.78, 3.433], [0.196, 9.207, 8.049], [3.674, 6.208, 6.016], [9.266, 3.168, 7.621], [3.812, 5.888, 0.989], [5.737, 1.23, 7.33], [6.348, 5.206, 3.48], [7.566, 9.792, 2.33], [5.102, 2.526, 1.052], [8.653, 4.346, 0.378], [9.947, 8.981, 0.196], [8.901, 0.855, 5.662], [9.072, 7.165, 2.836], [2.745, 0.278, 3.486], [0.368, 6.204, 5.737], [1.584, 7.225, 2.951], [10.729, 9.631, 4.188], [4.267, 2.871, 4.36], [6.106, 9.365, 5.063], [9.182, 6.42, 8.567], [6.201, 4.691, 9.021], [6.62, 7.3, 0.342], [7.305, 1.783, 2.974], [7.858, 1.444, 10.529], [0.977, 6.538, 10.767]], "N": [[5.253, 5.841, 7.454], [0.895, 8.59, 9.859], [10.07, 5.606, 10.219], [5.091, 9.978, 6.891], [6.849, 3.345, 10.629], [10.539, 7.547, 4.296], [0.658, 0.348, 8.861], [3.527, 1.115, 7.806], [8.249, 8.2, 1.153], [9.577, 2.512, 9.582], [8.836, 2.537, 1.652], [10.423, 1.996, 6.42], [3.437, 2.093, 2.549], [5.972, 8.461, 9.598], [3.726, 3.794, 0.222], [1.845, 5.407, 1.59], [3.561, 7.414, 2.43], [6.453, 0.783, 1.229], [6.701, 0.309, 9.184], [7.513, 8.318, 3.772], [1.232, 1.856, 0.201], [10.822, 7.55, 1.564], [1.41, 2.863, 8.429], [9.123, 8.746, 9.012], [8.421, 5.209, 2.428], [5.905, 3.265, 2.929], [9.188, 10.823, 3.333], [3.566, 9.603, 9.281]], "O": [[5.173, 3.049, 8.357], [6.657, 0.127, 3.926], [3.02, 7.252, 10.612], [4.105, 1.201, 10.538], [2.09, 6.37, 4.711], [5.621, 8.96, 1.445], [7.509, 7.406, 7.201], [1.92, 5.398, 9.239], [0.541, 10.205, 1.124], [5.761, 6.086, 1.791], [10.157, 4.785, 4.985], [5.528, 2.0, 5.516], [0.424, 3.007, 2.679], [0.814, 0.62, 3.52], [3.011, 7.526, 7.299], [5.404, 7.378, 5.406], [7.167, 5.486, 5.286], [4.482, 4.851, 4.522], [2.148, 4.862, 6.686], [2.771, 1.488, 5.133], [9.002, 10.801, 0.582], [10.583, 4.893, 7.605], [2.071, 9.991, 6.912], [7.774, 1.947, 7.084], [3.335, 10.086, 1.433], [8.461, 2.521, 4.474], [1.808, 9.195, 3.652], [10.411, 10.195, 6.062], [7.977, 4.776, 7.947], [7.59, 10.221, 6.373], [5.09, 6.0, 10.139], [4.413, 9.719, 3.747], [10.615, 7.354, 7.29], [7.615, 5.948, 10.094]], "Si": [[0.375, 1.913, 9.548], [4.176, 8.924, 2.307], [1.313, 4.526, 8.053], [6.452, 6.452, 6.387], [3.57, 10.217, 7.659]], "Zr": [[10.457, 1.071, 1.886], [5.273, 10.298, 10.533]]}}, "run_times": ["melt and quench on the learned potential PET-MAD-S 1.6 (with VASP's single points, to correct its pressure), 6 runs (100 to 103 atoms): 6,491 to 9,574 s each on 4 vCPUs (AMD EPYC).", "r²SCAN+rVV10 relaxation in VASP, 6 runs (100 to 103 atoms): 356 to 717 s each on 16 vCPUs (AMD EPYC, Intel Xeon).", "r²SCAN response to a field in VASP, 4 runs (100 to 103 atoms): 1,825 to 2,668 s each on 16 vCPUs (AMD EPYC).", "r²SCAN+rVV10 force constants in VASP, 4 runs (100 to 103 atoms): 547 to 1,651 s each on 16 vCPUs (AMD EPYC).", "r²SCAN+rVV10 elastic constants in VASP, 6 runs (100 to 103 atoms): 849 to 1,396 s each on 16 vCPUs (AMD EPYC, Intel Xeon).", "HSE06 levels in VASP, 4 runs (100 to 103 atoms): 181 to 431 s each on 16 vCPUs (AMD EPYC, Intel Xeon).", "r²SCAN optical spectrum in VASP, 4 runs (100 to 103 atoms): 754 to 1,279 s each on 16 vCPUs (AMD EPYC)."]}